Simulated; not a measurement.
{"formula": "La2Ru2GeSi", "space_group": "P4mm", "property": "band gap", "method": {"name": "HSE06, without phonons or spin–orbit coupling", "program": "dft", "known_error": "In our tests HSE06 closed several narrow gaps, of up to 0.3 eV, and an optical one of 0.75 eV. A zero can also be false where the real crystal has a lower symmetry."}, "structure": {"cell": {"a": 4.289, "c": 7.139}, "sites": [["La", "1a", 0, 0, 0], ["La", "1b", 0.5, 0.5, 0.3785], ["Ru", "2c", 0.5, 0, 0.6928], ["Ge", "1a", 0, 0, 0.5098], ["Si", "1b", 0.5, 0.5, 0.8529]], "relaxed_in": "r²SCAN", "starting_structure": "a calculated one from the Open Quantum Materials Database"}, "values": {"band_gap_eV": 0.0}, "ground_state": {"method": "r²SCAN", "program": "dft", "energy_above_hull_meV_per_atom": 14, "band_gap_eV": 0.0, "magnetic_order": "none"}, "run_times": {"this_property": ["HSE06 single point with band energies (6 atoms, 128 k-points, bands at 3 k-points): 12 s on 16 vCPUs (AMD EPYC)."]}}